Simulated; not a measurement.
{"material": "amorphous SiO₂/largely crystalline HfO₂ with an oxide layer of 75% Ba and 25% Lu", "family": "dipole layers between amorphous silica and largely crystalline hafnia", "design": {"dopant": "Ba", "codopant": "Lu", "share": 25}, "added_cations_1e14_per_cm2": {"Ba": 5.44, "Lu": 1.81}, "method": "Learned potentials made this structure. NEP89 quenched the two films, and PET-MAD relaxed them, and then, with every mass set to 25 u, melted the middle of the stack at 5000 K, held it at 3200 K for 4.5 ps, cooled it to 1400 K in 9 ps and then to 100 K, and relaxed it. r²SCAN at 500 eV (PAW, Γ point, dipole correction) then relaxed it for up to 12 steps, towards 0.12 eV/Å. Atoms tagged 0 stayed where the potentials put them, and those tagged 2 moved as one body. The undoped stacks' and crystalline oxides' values were calculated beforehand in the DFT code, with the same PAW files. A threshold shift is the vacuum step of a blank, which is the same stack with a layer of HfO₂, less this stack's.", "check_against_measurements": "This method missed its check: for six elements, differences between mean shifts were 0.32 V off, where 0.25 was allowed and predicting no change gives 0.44. That supports a large change's direction, and not its size. The other quantities are unchecked. No measured shift was compared for Ba. No measured shift was compared for Lu.", "limits": "There is no silicon channel, gate metal or fixed charge, and the layer was put at the interface by hand. The potentials have no explicit long-range electrostatics. PET-MAD's energies favour large dipoles more than r²SCAN's do, so it probably exaggerates differences between layers. The slab's free faces can set its gap. The melt's height is fixed by an assumed volume for each oxide, which the added thickness mostly repeats.", "note": "This is one small glass. Its step scatters from glass to glass by 0.6 to 1.2 V, depending on the layer, so only the mean of many is a prediction. A state's shares are as the DFT code divides it among the atoms, and another division would give other shares.", "zero_of_the_shifts": "The blank only adds HfO₂ to HfO₂, which should shift nothing, yet its vacuum step lies 0.26 ± 0.05 V from that of the stack with no layer, for an unknown cause. So the zero of these shifts is unsure by about that much, and those from the blank were mostly more negative than the measured ones.", "threshold_shift_of_all_cells_V": {"mean": -1.091, "standard_error": 0.083, "cells": 128, "mean_from_the_stack_with_no_layer": -0.827}, "r2SCAN": {"vacuum_step_hafnia_less_silica_eV": -0.828, "slab_gap_eV": 4.234, "highest_filled_state_shares": {"O": 0.92, "Si": 0.0, "Hf": 0.03, "Ba": 0.02, "Lu": 0.03}, "lowest_empty_state_shares": {"O": 0.4, "Si": 0.0, "Hf": 0.6, "Ba": 0.0, "Lu": 0.0}, "threshold_shift_V": -0.78, "largest_force_left_eV_per_angstrom": 0.061, "dopants": {"Ba": {"effective_coordination_number": 5.62, "oxygen_bond_angstrom": 2.712, "share_of_its_oxygens_on_Si": 0.42, "share_of_its_oxygens_on_Hf": 0.62}, "Lu": {"effective_coordination_number": 5.36, "oxygen_bond_angstrom": 2.187, "share_of_its_oxygens_on_Si": 0.42, "share_of_its_oxygens_on_Hf": 0.58}}, "Si_O_Si_bridges": 45, "oxygens_on_one_Si": 7, "O_O_bonds": 0}, "structure_from_the_learned_potentials": {"cell_angstrom": [10.5, 10.5, 29.0], "elements": "O O O Si O Si O Si O O O Si Si O Si O Si O O Si O O O Si Si O O O Si Si O Si O Si O Si O Si O Si O O Si O Si O O O O Si O O O O O O O O O O Si O Si O Si O O O O O Si O Hf Hf O Hf O O O O O O Hf O Hf Hf O Hf O Hf O O O O O Hf Hf Hf O O Hf O Hf O O O O Hf Hf O O O Hf O O O Hf O O Hf O O O Hf O O O O O O Hf O Hf O O O Hf O O Hf O O Hf O O Ba Ba Ba O Ba Lu O Ba Lu Ba O O O O O O", "tags": "11101001101000111110100100000011100101010110010010110101001111001000111022211212212212111122111211121212112121212212112221222121211121221212122111111111111111111", "positions_angstrom": [[2.657, 5.73, 9.723], [6.357, 2.671, 10.938], [5.044, 0.518, 9.763], [3.048, 6.274, 8.281], [5.808, 5.616, 9.504], [3.704, 4.766, 5.815], [3.866, 1.414, 7.326], [6.521, 1.122, 10.382], [0.641, 8.535, 11.779], [5.513, 8.206, 5.201], [6.851, 5.14, 11.896], [8.765, 9.824, 6.133], [5.03, 0.634, 8.143], [2.208, 0.648, 5.377], [2.114, 9.23, 11.591], [6.63, 10.39, 11.528], [5.648, 7.1, 8.856], [8.559, 8.706, 11.336], [8.065, 1.201, 9.722], [8.962, 6.721, 6.325], [4.708, 6.141, 13.263], [8.94, 5.704, 7.604], [10.147, 10.12, 5.289], [3.136, 6.694, 12.876], [7.987, 1.631, 8.12], [7.657, 6.452, 5.354], [0.04, 3.918, 8.762], [5.44, 9.821, 7.251], [5.764, 9.775, 5.644], [8.961, 4.293, 8.401], [2.285, 10.371, 12.679], [6.975, 8.793, 11.26], [0.66, 1.291, 9.24], [3.611, 1.467, 5.725], [2.461, 5.691, 5.212], [6.296, 6.264, 13.005], [8.666, 0.412, 7.323], [8.857, 5.771, 14.772], [1.766, 6.825, 7.459], [0.925, 10.162, 9.0], [6.324, 6.992, 7.398], [7.956, 4.317, 9.73], [2.98, 4.591, 10.812], [6.371, 1.542, 8.193], [6.106, 6.777, 5.793], [9.45, 4.964, 13.519], [8.414, 3.063, 7.471], [5.112, 5.533, 5.389], [2.162, 9.737, 9.995], [1.471, 6.856, 5.85], [6.315, 8.179, 9.899], [10.202, 9.181, 9.43], [4.819, 0.511, 5.049], [2.486, 5.317, 12.212], [8.879, 8.308, 6.73], [4.534, 4.209, 11.0], [3.632, 4.993, 7.436], [3.628, 3.132, 5.403], [3.199, 7.96, 11.832], [10.261, 3.038, 11.214], [9.973, 8.192, 10.714], [6.515, 7.834, 12.554], [1.202, 9.896, 5.795], [1.726, 8.403, 5.316], [6.151, 4.356, 10.536], [1.096, 9.805, 7.4], [4.09, 7.516, 8.479], [7.354, 10.024, 5.317], [9.15, 7.329, 14.955], [2.154, 3.263, 10.356], [0.646, 2.81, 9.878], [10.402, 6.494, 5.583], [4.073, 9.406, 23.517], [9.33, 9.402, 23.529], [5.22, 0.654, 23.951], [5.645, 0.645, 18.184], [9.281, 4.4, 19.29], [0.294, 2.402, 22.133], [1.551, 7.676, 20.344], [5.545, 5.905, 22.132], [5.216, 4.156, 23.946], [5.232, 7.94, 16.599], [4.069, 5.903, 23.517], [8.076, 2.402, 21.946], [8.375, 1.431, 16.472], [1.411, 0.654, 22.415], [3.72, 7.249, 19.011], [0.268, 4.129, 17.365], [1.554, 4.101, 20.38], [5.592, 7.86, 18.528], [0.297, 9.403, 22.134], [8.071, 5.905, 21.946], [3.97, 0.823, 17.148], [3.9, 4.528, 19.436], [4.639, 9.63, 19.201], [1.406, 7.652, 22.411], [5.611, 3.946, 18.588], [2.855, 2.575, 19.841], [6.77, 7.712, 20.342], [2.78, 0.658, 23.89], [3.039, 2.394, 16.265], [10.473, 7.648, 23.944], [2.395, 5.89, 19.781], [5.216, 7.654, 23.948], [9.433, 10.3, 16.729], [1.801, 2.663, 18.155], [8.034, 0.654, 23.908], [8.218, 9.498, 19.84], [4.07, 2.403, 23.519], [1.728, 9.347, 18.002], [2.819, 5.9, 21.928], [1.575, 3.924, 15.88], [1.407, 4.152, 22.412], [2.825, 9.414, 21.929], [7.113, 2.386, 18.144], [5.551, 9.406, 22.138], [8.428, 2.439, 19.706], [7.02, 9.409, 18.216], [2.776, 4.155, 23.885], [9.328, 2.399, 23.529], [0.291, 5.9, 22.129], [6.921, 4.042, 20.295], [8.031, 7.654, 23.902], [6.661, 4.154, 22.428], [10.473, 4.15, 23.947], [8.584, 2.069, 14.695], [2.823, 2.401, 21.928], [9.098, 7.632, 19.323], [2.777, 7.656, 23.88], [1.969, 0.672, 20.112], [2.73, 9.235, 19.672], [6.511, 5.882, 18.426], [9.325, 5.9, 23.528], [9.467, 0.591, 19.607], [8.03, 4.153, 23.902], [8.08, 9.411, 21.947], [8.071, 5.944, 19.805], [10.477, 0.651, 23.949], [1.329, 5.71, 18.074], [6.665, 0.655, 22.432], [6.961, 0.687, 20.246], [5.55, 2.404, 22.138], [6.66, 7.655, 22.429], [1.483, 1.076, 15.936], [7.115, 5.842, 14.367], [7.192, 8.869, 15.261], [3.501, 5.98, 16.245], [6.041, 2.797, 14.118], [9.678, 2.418, 17.748], [10.413, 7.78, 17.109], [0.662, 0.709, 17.907], [6.513, 0.71, 16.247], [0.652, 2.269, 13.683], [9.254, 4.904, 11.453], [3.131, 9.793, 15.005], [4.747, 2.163, 19.298], [3.714, 2.111, 14.482], [4.743, 3.723, 16.773], [9.869, 6.61, 10.507], [2.534, 7.156, 14.272], [9.318, 5.042, 16.194]]}, "structure_after_r2SCAN": {"cell_angstrom": [10.5, 10.5, 29.0], "elements": "O O O Si O Si O Si O O O Si Si O Si O Si O O Si O O O Si Si O O O Si Si O Si O Si O Si O Si O Si O O Si O Si O O O O Si O O O O O O O O O O Si O Si O Si O O O O O Si O Hf Hf O Hf O O O O O O Hf O Hf Hf O Hf O Hf O O O O O Hf Hf Hf O O Hf O Hf O O O O Hf Hf O O O Hf O O O Hf O O Hf O O O Hf O O O O O O Hf O Hf O O O Hf O O Hf O O Hf O O Ba Ba Ba O Ba Lu O Ba Lu Ba O O O O O O", "tags": "11101001101000111110100100000011100101010110010010110101001111001000111022211212212212111122111211121212112121212212112221222121211121221212122111111111111111111", "positions_angstrom": [[2.621, 5.719, 9.704], [6.342, 2.684, 10.917], [5.033, 0.529, 9.759], [3.048, 6.274, 8.281], [5.794, 5.649, 9.502], [3.704, 4.766, 5.815], [3.866, 1.414, 7.326], [6.514, 1.138, 10.373], [0.64, 8.448, 11.695], [5.513, 8.206, 5.201], [6.805, 5.154, 11.869], [8.765, 9.824, 6.133], [5.03, 0.634, 8.143], [2.208, 0.648, 5.377], [2.09, 9.192, 11.523], [6.63, 10.406, 11.516], [5.649, 7.121, 8.849], [8.548, 8.716, 11.331], [8.065, 1.208, 9.721], [8.962, 6.721, 6.325], [4.65, 6.16, 13.212], [8.94, 5.704, 7.604], [10.147, 10.12, 5.289], [3.085, 6.713, 12.807], [7.987, 1.631, 8.12], [7.657, 6.452, 5.354], [0.04, 3.918, 8.762], [5.44, 9.821, 7.251], [5.764, 9.775, 5.644], [8.961, 4.293, 8.401], [2.214, 10.353, 12.592], [6.966, 8.813, 11.218], [0.659, 1.294, 9.207], [3.611, 1.467, 5.725], [2.461, 5.691, 5.212], [6.239, 6.288, 12.957], [8.666, 0.412, 7.323], [8.779, 5.875, 14.642], [1.766, 6.825, 7.459], [0.904, 10.164, 8.983], [6.324, 6.992, 7.398], [7.921, 4.314, 9.699], [2.961, 4.584, 10.792], [6.371, 1.542, 8.193], [6.106, 6.777, 5.793], [9.37, 5.043, 13.418], [8.414, 3.063, 7.471], [5.112, 5.533, 5.389], [2.147, 9.714, 9.941], [1.471, 6.856, 5.85], [6.333, 8.235, 9.834], [10.158, 9.217, 9.409], [4.819, 0.511, 5.049], [2.456, 5.315, 12.176], [8.879, 8.308, 6.73], [4.514, 4.205, 10.95], [3.632, 4.993, 7.436], [3.628, 3.132, 5.403], [3.201, 7.953, 11.742], [10.22, 3.014, 11.155], [9.933, 8.183, 10.658], [6.454, 7.843, 12.47], [1.202, 9.896, 5.795], [1.726, 8.403, 5.316], [6.136, 4.369, 10.506], [1.096, 9.805, 7.4], [4.09, 7.516, 8.479], [7.354, 10.024, 5.317], [9.094, 7.436, 14.71], [2.138, 3.249, 10.351], [0.638, 2.802, 9.852], [10.402, 6.494, 5.583], [4.073, 9.526, 23.168], [9.33, 9.521, 23.18], [5.22, 0.773, 23.602], [5.663, 0.771, 17.909], [9.29, 4.499, 19.035], [0.293, 2.521, 21.784], [1.548, 7.8, 19.998], [5.545, 6.025, 21.783], [5.216, 4.276, 23.597], [5.19, 8.089, 16.282], [4.069, 6.022, 23.167], [8.076, 2.521, 21.597], [8.388, 1.531, 16.194], [1.411, 0.773, 22.066], [3.725, 7.377, 18.687], [0.282, 4.232, 17.088], [1.577, 4.218, 20.038], [5.592, 7.982, 18.2], [0.296, 9.523, 21.785], [8.071, 6.024, 21.596], [3.961, 0.967, 16.924], [3.881, 4.656, 18.994], [4.663, 9.74, 18.906], [1.405, 7.772, 22.062], [5.63, 4.054, 18.24], [2.881, 2.698, 19.503], [6.78, 7.825, 19.996], [2.779, 0.778, 23.541], [3.024, 2.501, 15.97], [10.473, 7.767, 23.595], [2.398, 6.014, 19.451], [5.215, 7.773, 23.599], [9.423, 10.388, 16.471], [1.793, 2.77, 17.849], [8.034, 0.773, 23.559], [8.222, 9.596, 19.492], [4.07, 2.522, 23.17], [1.787, 9.463, 17.654], [2.818, 6.019, 21.578], [1.558, 4.009, 15.592], [1.407, 4.271, 22.063], [2.824, 9.534, 21.58], [7.125, 2.513, 17.823], [5.551, 9.526, 21.788], [8.435, 2.564, 19.396], [7.014, 9.52, 17.874], [2.776, 4.274, 23.536], [9.327, 2.518, 23.18], [0.29, 6.02, 21.78], [6.907, 4.174, 19.953], [8.03, 7.774, 23.553], [6.661, 4.274, 22.079], [10.472, 4.27, 23.598], [8.623, 2.128, 14.423], [2.823, 2.521, 21.579], [9.094, 7.746, 18.951], [2.776, 7.775, 23.531], [1.968, 0.785, 19.764], [2.753, 9.344, 19.34], [6.505, 6.0, 18.074], [9.325, 6.019, 23.179], [9.46, 0.699, 19.317], [8.029, 4.272, 23.553], [8.079, 9.531, 21.597], [8.072, 6.064, 19.452], [10.477, 0.77, 23.6], [1.33, 5.83, 17.758], [6.665, 0.774, 22.082], [6.947, 0.791, 19.895], [5.55, 2.523, 21.789], [6.66, 7.774, 22.08], [1.5, 1.138, 15.705], [7.049, 5.9, 14.321], [7.208, 9.023, 15.014], [3.541, 6.044, 16.055], [6.009, 2.832, 13.916], [9.68, 2.526, 17.467], [10.494, 7.888, 16.746], [0.668, 0.81, 17.663], [6.497, 0.855, 15.944], [0.744, 2.084, 13.429], [9.244, 4.906, 11.397], [3.209, 9.831, 14.92], [4.787, 2.309, 19.021], [3.658, 2.133, 14.194], [4.78, 3.777, 16.414], [9.781, 6.619, 10.385], [2.442, 7.219, 14.165], [9.275, 5.205, 16.061]]}, "run_times": ["melt and quench of 2 cells with the learned potential PET-MAD, 64 runs (161 atoms): 1,954 to 5,116 s each on 4 vCPUs (AMD EPYC, Intel Xeon).", "r²SCAN relaxation, 128 runs (161 atoms): 110 to 1,022 s each on 16 vCPUs (AMD EPYC, Intel Xeon).", "HSE06 single point, 4 runs (161 atoms): 421 to 685 s each on 16 vCPUs (AMD EPYC, Intel Xeon)."]}